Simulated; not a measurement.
{"material": "amorphous Mg₀.₈La₀.₂O₁.₁ on GaN", "family": "amorphous insulators on GaN and silicon carbide", "design": {"channel": "GaN", "host": "Mg", "guest": "La", "share": 0.2, "nitrogen": 0}, "what": "one periodic stack of amorphous Mg₀.₈La₀.₂O₁.₁ and GaN(0001), with two interfaces", "formula": "Ga120La12Mg48H18N120O75", "method": "Quenched from the melt with the learned potential PET-MAD, and partly relaxed in r²SCAN with the channel's inner planes held. The barriers use this stack's line-up, HSE06 edges for the channel, and dielectric-dependent PBE0 edges for the vibrating glass. The channel is two mirrored halves, whose backs are capped with hydrogen and face each other across a gap.", "check_against_measurements": {"summary": "Barriers for holes were compared with 18 photoemission values from three groups, mostly of simple oxides on GaN. A change of insulator within one group's values was 0.63 eV off, against 1.03 eV for predicting no change, but among the metal oxides alone it was hardly better than predicting no change. Barriers for electrons failed the same check (1.6 eV off, no better than no change), and oxynitrides, the interface's own dipole and the other properties are unchecked.", "properties": {"barrier for holes": {"bar": "missed, with an error in a change of 0.63 eV, where 0.5 was allowed and predicting no change gives 1.03", "least_change_taken_as_resolved": "0.65 eV"}}, "failed": {"barrier for electrons": "an error in a change of 1.63 eV, against a bar of 0.50 and 1.60 for predicting no change"}}, "known_limit": "Against 12 measured cases on GaN and SiC, ten of this method's conduction edges were within about 0.8 eV, as often high as low. MgO's was about 3 eV too low, and that of an oxide of Al and Ti 1.5 eV too high. So a change in the barrier for electrons between insulators was no better than predicting none.", "caveats": ["By our own rule, a cell is partly crystallised if its cations' strongest Bragg peak is over half a perfect crystal's. Glassy ones have 0.15 to 0.4 of it, and some lie between.", "The hybrid's gaps of these glasses can miss those of real films by about 2 eV either way. Silica's is 9.9 eV against a measured 8.9 (Afanas'ev and Stesmans, 2000), and MgO's barriers on GaN are 2.3 eV for holes and 0.1 for electrons, against a measured 1.2 and 2.8 (Supardan and colleagues, 2019)."], "why_null": "On GaN, this method put the conduction edge about 3 eV too low for MgO, and 1.5 eV too high for an oxide of Al and Ti, so it gives no barrier for electrons for insulators like those.", "against_photoemission": "This very pair wasn't compared. In the check's MgO on GaN, the insulator's conduction edge over the channel's valence edge is 2.91 eV below one group's measured value, and the barrier for holes is 1.12 eV above one group's measured value. This design may miss by another amount.", "quench_ps": 13.8, "partly_crystallised": false, "strongest_bragg_peak_of_the_cations": 0.281, "barriers_ev": {"electrons": null, "holes": 1.537}, "r2scan_gap_at_one_k_point_ev": 2.342, "largest_force_left_ev_angstrom": 0.076, "structure_from_learned_potential": {"lattice_angstrom": [[9.567, 5.524, 0.0], [-9.567, 5.524, 0.0], [0.0, 0.0, 47.097]], "sites_fractional": [["Ga", 1.0, 0.4981, 0.597], ["Ga", 0.1645, 0.8337, 0.5953], ["Ga", 0.0024, 0.0002, 0.595], ["Ga", 0.1646, 0.3356, 0.5964], ["Ga", 0.3299, 0.668, 0.5959], ["Ga", 0.3356, 0.1695, 0.5971], ["Ga", 0.4989, 0.4994, 0.5944], ["Ga", 0.6639, 0.83, 0.5921], ["Ga", 0.4944, 0.9965, 0.5949], ["Ga", 0.6664, 0.3271, 0.5965], ["Ga", 0.8341, 0.6652, 0.5958], ["Ga", 0.8313, 0.159, 0.5947], ["N", 0.1633, 0.6656, 0.5821], ["N", 0.3303, 0.0015, 0.582], ["N", 0.1689, 0.1702, 0.5826], ["N", 0.331, 0.5008, 0.5822], ["N", 0.4956, 0.8313, 0.5809], ["N", 0.5021, 0.3327, 0.5824], ["N", 0.6676, 0.6631, 0.5813], ["N", 0.8348, 0.9959, 0.5808], ["N", 0.6651, 0.1617, 0.5821], ["N", 0.8325, 0.4967, 0.5831], ["N", 0.9982, 0.8321, 0.5818], ["N", 0.997, 0.3309, 0.5825], ["Ga", 0.1661, 0.6663, 0.5408], ["Ga", 0.3328, 0.0005, 0.5407], ["Ga", 0.1675, 0.1675, 0.541], ["Ga", 0.3327, 0.5002, 0.5407], ["Ga", 0.4986, 0.833, 0.54], ["Ga", 0.5003, 0.3327, 0.5409], ["Ga", 0.6672, 0.6658, 0.5401], ["Ga", 0.8343, 0.0, 0.5399], ["Ga", 0.6665, 0.1661, 0.5406], ["Ga", 0.8333, 0.4993, 0.5412], ["Ga", 0.9997, 0.8331, 0.5405], ["Ga", 0.9999, 0.3334, 0.5409], ["N", 0.0, 0.5, 0.527], ["N", 0.1667, 0.8333, 0.527], ["N", 0.0, 0.0, 0.527], ["N", 0.1667, 0.3333, 0.527], ["N", 0.3333, 0.6667, 0.527], ["N", 0.3333, 0.1667, 0.527], ["N", 0.5, 0.5, 0.527], ["N", 0.6667, 0.8333, 0.527], ["N", 0.5, 0.0, 0.527], ["N", 0.6667, 0.3333, 0.527], ["N", 0.8333, 0.6667, 0.527], ["N", 0.8333, 0.1667, 0.527], ["Ga", 0.0, 0.5, 0.4854], ["Ga", 0.1667, 0.8333, 0.4854], ["Ga", 0.0, 0.0, 0.4854], ["Ga", 0.1667, 0.3333, 0.4854], ["Ga", 0.3333, 0.6667, 0.4854], ["Ga", 0.3333, 0.1667, 0.4854], ["Ga", 0.5, 0.5, 0.4854], ["Ga", 0.6667, 0.8333, 0.4854], ["Ga", 0.5, 0.0, 0.4854], ["Ga", 0.6667, 0.3333, 0.4854], ["Ga", 0.8333, 0.6667, 0.4854], ["Ga", 0.8333, 0.1667, 0.4854], ["N", 0.1667, 0.6667, 0.4719], ["N", 0.3333, 1.0, 0.4719], ["N", 0.1667, 0.1667, 0.4719], ["N", 0.3333, 0.5, 0.4719], ["N", 0.5, 0.8333, 0.4719], ["N", 0.5, 0.3333, 0.4719], ["N", 0.6667, 0.6667, 0.4719], ["N", 0.8333, 1.0, 0.4719], ["N", 0.6667, 0.1667, 0.4719], ["N", 0.8333, 0.5, 0.4719], ["N", 0.0, 0.8333, 0.4719], ["N", 1.0, 0.3333, 0.4719], ["Ga", 0.1667, 0.6667, 0.4303], ["Ga", 0.3333, 1.0, 0.4303], ["Ga", 0.1667, 0.1667, 0.4303], ["Ga", 0.3333, 0.5, 0.4303], ["Ga", 0.5, 0.8333, 0.4303], ["Ga", 0.5, 0.3333, 0.4303], ["Ga", 0.6667, 0.6667, 0.4303], ["Ga", 0.8333, 1.0, 0.4303], ["Ga", 0.6667, 0.1667, 0.4303], ["Ga", 0.8333, 0.5, 0.4303], ["Ga", 0.0, 0.8333, 0.4303], ["Ga", 1.0, 0.3333, 0.4303], ["N", 0.0, 0.5, 0.4167], ["N", 0.1667, 0.8333, 0.4167], ["N", 0.0, 0.0, 0.4167], ["N", 0.1667, 0.3333, 0.4167], ["N", 0.3333, 0.6667, 0.4167], ["N", 0.3333, 0.1667, 0.4167], ["N", 0.5, 0.5, 0.4167], ["N", 0.6667, 0.8333, 0.4167], ["N", 0.5, 0.0, 0.4167], ["N", 0.6667, 0.3333, 0.4167], ["N", 0.8333, 0.6667, 0.4167], ["N", 0.8333, 0.1667, 0.4167], ["Ga", 0.0, 0.5, 0.3752], ["Ga", 0.1667, 0.8333, 0.3752], ["Ga", 0.0, 0.0, 0.3752], ["Ga", 0.1667, 0.3333, 0.3752], ["Ga", 0.3333, 0.6667, 0.3752], ["Ga", 0.3333, 0.1667, 0.3752], ["Ga", 0.5, 0.5, 0.3752], ["Ga", 0.6667, 0.8333, 0.3752], ["Ga", 0.5, 0.0, 0.3752], ["Ga", 0.6667, 0.3333, 0.3752], ["Ga", 0.8333, 0.6667, 0.3752], ["Ga", 0.8333, 0.1667, 0.3752], ["N", 0.1667, 0.6667, 0.3616], ["N", 0.3333, 1.0, 0.3616], ["N", 0.1667, 0.1667, 0.3616], ["N", 0.3333, 0.5, 0.3616], ["N", 0.5, 0.8333, 0.3616], ["N", 0.5, 0.3333, 0.3616], ["N", 0.6667, 0.6667, 0.3616], ["N", 0.8333, 1.0, 0.3616], ["N", 0.6667, 0.1667, 0.3616], ["N", 0.8333, 0.5, 0.3616], ["N", 0.0, 0.8333, 0.3616], ["N", 1.0, 0.3333, 0.3616], ["H", 0.3333, 1.0, 0.3399], ["H", 0.1667, 0.1667, 0.3399], ["H", 0.3333, 0.5, 0.3399], ["H", 0.5, 0.8333, 0.3399], ["H", 0.6667, 0.6667, 0.3399], ["H", 0.6667, 0.1667, 0.3399], ["H", 0.8333, 0.5, 0.3399], ["H", 0.0, 0.8333, 0.3399], ["H", 1.0, 0.3333, 0.3399], ["Ga", 0.0032, 0.5016, 0.9996], ["Ga", 0.1689, 0.8354, 0.9989], ["Ga", 0.996, 0.9996, 0.0007], ["Ga", 0.1685, 0.3316, 0.9994], ["Ga", 0.3356, 0.6668, 0.0081], ["Ga", 0.3304, 0.1625, 0.9993], ["Ga", 0.5041, 0.495, 0.9992], ["Ga", 0.6697, 0.8331, 0.9999], ["Ga", 0.4991, 0.9993, 1.0], ["Ga", 0.6674, 0.3299, 0.9994], ["Ga", 0.8342, 0.6638, 0.0005], ["Ga", 0.8335, 0.1669, 0.9995], ["N", 0.1688, 0.6685, 0.0138], ["N", 0.3334, 0.9983, 0.0137], ["N", 0.1654, 0.1659, 0.0139], ["N", 0.3367, 0.4988, 0.0131], ["N", 0.5031, 0.8327, 0.0143], ["N", 0.4987, 0.3284, 0.0133], ["N", 0.6662, 0.6651, 0.0135], ["N", 0.8306, 0.0003, 0.0141], ["N", 0.6668, 0.1638, 0.0137], ["N", 0.836, 0.4982, 0.014], ["N", 0.0013, 0.8333, 0.0135], ["N", 0.0018, 0.3336, 0.013], ["Ga", 0.1646, 0.6671, 0.0559], ["Ga", 0.3332, 0.0, 0.0549], ["Ga", 0.1668, 0.1663, 0.055], ["Ga", 0.3339, 0.4976, 0.0558], ["Ga", 0.5029, 0.8357, 0.0561], ["Ga", 0.5, 0.3321, 0.0547], ["Ga", 0.6667, 0.6665, 0.0549], ["Ga", 0.8333, 0.0005, 0.0553], ["Ga", 0.6672, 0.1668, 0.0549], ["Ga", 0.8333, 0.4995, 0.055], ["Ga", 0.0002, 0.8335, 0.0549], ["Ga", 1.0, 0.333, 0.0547], ["N", 0.0, 0.5, 0.0687], ["N", 0.1667, 0.8333, 0.0687], ["N", 0.0, 0.0, 0.0687], ["N", 0.1667, 0.3333, 0.0687], ["N", 0.3333, 0.6667, 0.0687], ["N", 0.3333, 0.1667, 0.0687], ["N", 0.5, 0.5, 0.0687], ["N", 0.6667, 0.8333, 0.0687], ["N", 0.5, 0.0, 0.0687], ["N", 0.6667, 0.3333, 0.0687], ["N", 0.8333, 0.6667, 0.0687], ["N", 0.8333, 0.1667, 0.0687], ["Ga", 0.0, 0.5, 0.1103], ["Ga", 0.1667, 0.8333, 0.1103], ["Ga", 0.0, 0.0, 0.1103], ["Ga", 0.1667, 0.3333, 0.1103], ["Ga", 0.3333, 0.6667, 0.1103], ["Ga", 0.3333, 0.1667, 0.1103], ["Ga", 0.5, 0.5, 0.1103], ["Ga", 0.6667, 0.8333, 0.1103], ["Ga", 0.5, 0.0, 0.1103], ["Ga", 0.6667, 0.3333, 0.1103], ["Ga", 0.8333, 0.6667, 0.1103], ["Ga", 0.8333, 0.1667, 0.1103], ["N", 0.1667, 0.6667, 0.1239], ["N", 0.3333, 1.0, 0.1239], ["N", 0.1667, 0.1667, 0.1239], ["N", 0.3333, 0.5, 0.1239], ["N", 0.5, 0.8333, 0.1239], ["N", 0.5, 0.3333, 0.1239], ["N", 0.6667, 0.6667, 0.1239], ["N", 0.8333, 1.0, 0.1239], ["N", 0.6667, 0.1667, 0.1239], ["N", 0.8333, 0.5, 0.1239], ["N", 0.0, 0.8333, 0.1239], ["N", 1.0, 0.3333, 0.1239], ["Ga", 0.1667, 0.6667, 0.1654], ["Ga", 0.3333, 1.0, 0.1654], ["Ga", 0.1667, 0.1667, 0.1654], ["Ga", 0.3333, 0.5, 0.1654], ["Ga", 0.5, 0.8333, 0.1654], ["Ga", 0.5, 0.3333, 0.1654], ["Ga", 0.6667, 0.6667, 0.1654], ["Ga", 0.8333, 1.0, 0.1654], ["Ga", 0.6667, 0.1667, 0.1654], ["Ga", 0.8333, 0.5, 0.1654], ["Ga", 0.0, 0.8333, 0.1654], ["Ga", 1.0, 0.3333, 0.1654], ["N", 0.0, 0.5, 0.179], ["N", 0.1667, 0.8333, 0.179], ["N", 0.0, 0.0, 0.179], ["N", 0.1667, 0.3333, 0.179], ["N", 0.3333, 0.6667, 0.179], ["N", 0.3333, 0.1667, 0.179], ["N", 0.5, 0.5, 0.179], ["N", 0.6667, 0.8333, 0.179], ["N", 0.5, 0.0, 0.179], ["N", 0.6667, 0.3333, 0.179], ["N", 0.8333, 0.6667, 0.179], ["N", 0.8333, 0.1667, 0.179], ["Ga", 0.0, 0.5, 0.2206], ["Ga", 0.1667, 0.8333, 0.2206], ["Ga", 0.0, 0.0, 0.2206], ["Ga", 0.1667, 0.3333, 0.2206], ["Ga", 0.3333, 0.6667, 0.2206], ["Ga", 0.3333, 0.1667, 0.2206], ["Ga", 0.5, 0.5, 0.2206], ["Ga", 0.6667, 0.8333, 0.2206], ["Ga", 0.5, 0.0, 0.2206], ["Ga", 0.6667, 0.3333, 0.2206], ["Ga", 0.8333, 0.6667, 0.2206], ["Ga", 0.8333, 0.1667, 0.2206], ["N", 0.1667, 0.6667, 0.2342], ["N", 0.3333, 1.0, 0.2342], ["N", 0.1667, 0.1667, 0.2342], ["N", 0.3333, 0.5, 0.2342], ["N", 0.5, 0.8333, 0.2342], ["N", 0.5, 0.3333, 0.2342], ["N", 0.6667, 0.6667, 0.2342], ["N", 0.8333, 1.0, 0.2342], ["N", 0.6667, 0.1667, 0.2342], ["N", 0.8333, 0.5, 0.2342], ["N", 0.0, 0.8333, 0.2342], ["N", 1.0, 0.3333, 0.2342], ["H", 0.3333, 1.0, 0.2558], ["H", 0.1667, 0.1667, 0.2558], ["H", 0.3333, 0.5, 0.2558], ["H", 0.5, 0.8333, 0.2558], ["H", 0.6667, 0.6667, 0.2558], ["H", 0.6667, 0.1667, 0.2558], ["H", 0.8333, 0.5, 0.2558], ["H", 0.0, 0.8333, 0.2558], ["H", 1.0, 0.3333, 0.2558], ["Mg", 0.1732, 0.4932, 0.9396], ["Mg", 0.48, 0.6652, 0.6514], ["O", 0.5576, 0.3612, 0.9], ["Mg", 0.7534, 0.8562, 0.7681], ["O", 0.3241, 0.1496, 0.7477], ["O", 0.0168, 0.8706, 0.6892], ["La", 0.6802, 0.3703, 0.7325], ["Mg", 0.3138, 0.8338, 0.6544], ["O", 0.6396, 0.1109, 0.6812], ["O", 0.3648, 0.6391, 0.9277], ["O", 0.1968, 0.8722, 0.8405], ["O", 0.7351, 0.712, 0.794], ["O", 0.0082, 0.5005, 0.6366], ["Mg", 0.3527, 0.9874, 0.7616], ["Mg", 0.9971, 0.6737, 0.9392], ["Mg", 0.5368, 0.6591, 0.9427], ["Mg", 0.4955, 0.1429, 0.6589], ["Mg", 0.6812, 0.4838, 0.9408], ["O", 0.0268, 0.5172, 0.9604], ["O", 0.6196, 0.8522, 0.8487], ["O", 0.327, 0.3621, 0.8047], ["La", 0.3503, 0.8715, 0.9243], ["Mg", 0.1204, 0.7016, 0.7646], ["O", 0.8415, 0.4782, 0.6904], ["O", 0.8468, 0.4994, 0.917], ["O", 0.1981, 0.2002, 0.6867], ["O", 0.579, 0.8201, 0.6818], ["O", 0.52, 0.0814, 0.7869], ["O", 0.6716, 0.8361, 0.96], ["Mg", 0.3745, 0.3401, 0.846], ["O", 0.323, 0.6752, 0.6355], ["O", 0.5671, 0.5518, 0.8443], ["Mg", 0.0273, 0.0736, 0.711], ["O", 0.0257, 0.3519, 0.913], ["La", 0.4491, 0.8489, 0.8152], ["O", 0.9066, 0.1722, 0.8581], ["La", 0.8488, 0.2998, 0.6659], ["O", 0.6158, 0.4214, 0.7801], ["O", 0.5239, 0.2985, 0.6935], ["O", 0.3003, 0.141, 0.9611], ["Mg", 0.6368, 0.9772, 0.6503], ["O", 0.1088, 0.22, 0.7444], ["Mg", 0.0174, 0.1635, 0.6529], ["O", 0.0621, 0.3922, 0.6979], ["Mg", 0.2675, 0.0673, 0.8261], ["O", 0.6069, 0.9878, 0.9042], ["O", 0.2972, 0.4054, 0.8771], ["Mg", 0.8046, 0.5943, 0.781], ["Mg", 0.3983, 0.6651, 0.7593], ["O", 0.8367, 0.1714, 0.9591], ["Mg", 0.9686, 0.458, 0.7906], ["O", 0.16, 0.8669, 0.7432], ["O", 0.1586, 0.8366, 0.6346], ["O", 0.5108, 0.4876, 0.9599], ["Mg", 0.667, 0.0054, 0.9442], ["O", 0.3263, 0.7939, 0.7715], ["Mg", 0.4822, 0.1828, 0.8813], ["La", 0.451, 0.6414, 0.8789], ["Mg", 0.0105, 0.1828, 0.9424], ["La", 0.0189, 0.1465, 0.8127], ["O", 0.3634, 0.5163, 0.6801], ["O", 0.8866, 0.0725, 0.6866], ["La", 0.3476, 0.2989, 0.9267], ["O", 0.1794, 0.341, 0.9603], ["O", 0.1709, 0.1518, 0.8488], ["Mg", 0.8273, 0.8128, 0.9414], ["Mg", 0.3397, 0.162, 0.7057], ["O", 0.7849, 0.309, 0.8075], ["Mg", 0.5347, 0.5334, 0.7997], ["La", 0.6841, 0.9963, 0.7163], ["Mg", 0.1745, 0.8518, 0.7031], ["O", 0.0182, 0.0078, 0.6345], ["O", 0.5846, 0.7899, 0.7427], ["La", 0.6534, 0.4818, 0.6624], ["O", 0.6466, 0.8197, 0.6306], ["Mg", 0.8513, 0.3512, 0.9438], ["Mg", 0.1441, 0.6851, 0.8572], ["Mg", 0.8789, 0.7484, 0.7205], ["Mg", 0.7238, 0.1466, 0.7821], ["Mg", 0.5229, 0.6436, 0.7103], ["Mg", 0.0929, 0.2597, 0.8822], ["Mg", 0.1816, 0.519, 0.6602], ["O", 0.3204, 0.0505, 0.9021], ["O", 0.1463, 0.6909, 0.9004], ["O", 0.8647, 0.5925, 0.7422], ["O", 0.8305, 0.1281, 0.6335], ["Mg", 0.728, 0.0143, 0.8725], ["O", 0.9888, 0.6441, 0.797], ["Mg", 0.7136, 0.7582, 0.8325], ["O", 0.7022, 0.6564, 0.6977], ["O", 0.153, 0.6855, 0.6841], ["Mg", 0.0211, 0.5431, 0.712], ["O", 0.3222, 0.0017, 0.6822], ["La", 0.091, 0.9506, 0.8801], ["O", 0.7907, 0.0205, 0.791], ["O", 0.44, 0.6485, 0.7984], ["Mg", 0.5863, 0.2684, 0.8064], ["O", 0.4962, 0.9714, 0.9621], ["O", 0.8896, 0.79, 0.8495], ["O", 0.4587, 0.2106, 0.8403], ["Mg", 0.3219, 0.3413, 0.6539], ["O", 0.1117, 0.9957, 0.7981], ["O", 0.4796, 0.9848, 0.6341], ["O", 0.1572, 0.3408, 0.6365], ["O", 0.4903, 0.5022, 0.6335], ["Mg", 0.3084, 0.3165, 0.7624], ["O", 0.1655, 0.8325, 0.9596], ["Mg", 0.9069, 0.3369, 0.8406], ["Mg", 0.1083, 0.0039, 0.7575], ["O", 0.8283, 0.6571, 0.9619], ["Mg", 0.9964, 0.4954, 0.8964], ["O", 0.9753, 0.9988, 0.9618], ["O", 0.2971, 0.6578, 0.8448], ["O", 0.682, 0.3318, 0.9613], ["O", 0.0648, 0.3819, 0.8131], ["O", 0.6644, 0.3066, 0.636], ["Mg", 0.129, 0.9844, 0.9446], ["La", 0.8186, 0.8443, 0.6625], ["La", 0.7544, 0.5656, 0.8776], ["Mg", 0.0185, 0.8081, 0.8177], ["Mg", 0.9973, 0.3143, 0.7386], ["O", 0.8437, 0.6666, 0.6358], ["O", 0.3434, 0.181, 0.6368], ["O", 0.9487, 0.511, 0.8583], ["O", 0.661, 0.6656, 0.9112], ["O", 0.7891, 0.2268, 0.7434], ["Mg", 0.0098, 0.6659, 0.6536], ["O", 0.984, 0.83, 0.9187], ["O", 0.9131, 0.9223, 0.7405], ["Mg", 0.1779, 0.0074, 0.6545], ["Mg", 0.2369, 0.3851, 0.7089], ["Mg", 0.2664, 0.5036, 0.8171], ["O", 0.3762, 0.4931, 0.7394], ["O", 0.1066, 0.1368, 0.9118], ["O", 0.062, 0.5064, 0.7525]]}, "structure_after_r2scan": {"lattice_angstrom": [[9.567, 5.524, 0.0], [-9.567, 5.524, 0.0], [0.0, 0.0, 47.097]], "sites_fractional": [["Ga", 0.0011, 0.4994, 0.597], ["Ga", 0.1647, 0.8347, 0.5957], ["Ga", 0.0035, 0.0021, 0.5951], ["Ga", 0.1653, 0.3364, 0.5964], ["Ga", 0.3305, 0.6691, 0.5958], ["Ga", 0.3363, 0.1708, 0.5972], ["Ga", 0.4998, 0.5007, 0.5946], ["Ga", 0.6643, 0.8313, 0.5924], ["Ga", 0.4946, 0.9974, 0.595], ["Ga", 0.6668, 0.3287, 0.5967], ["Ga", 0.8349, 0.6666, 0.5959], ["Ga", 0.8322, 0.1605, 0.5951], ["N", 0.164, 0.6672, 0.5822], ["N", 0.3307, 0.0024, 0.5822], ["N", 0.1697, 0.1714, 0.5826], ["N", 0.3318, 0.5019, 0.5823], ["N", 0.4963, 0.8326, 0.581], ["N", 0.5028, 0.334, 0.5824], ["N", 0.6683, 0.6647, 0.5814], ["N", 0.8353, 0.9974, 0.581], ["N", 0.6657, 0.163, 0.5822], ["N", 0.8332, 0.4979, 0.5831], ["N", 0.9988, 0.8336, 0.5819], ["N", 0.9977, 0.332, 0.5825], ["Ga", 0.1662, 0.6667, 0.5409], ["Ga", 0.3328, 0.0006, 0.5409], ["Ga", 0.1677, 0.1678, 0.5411], ["Ga", 0.3328, 0.5003, 0.5408], ["Ga", 0.4987, 0.8332, 0.5401], ["Ga", 0.5004, 0.3329, 0.541], ["Ga", 0.6673, 0.666, 0.5403], ["Ga", 0.8343, 0.0002, 0.5401], ["Ga", 0.6665, 0.1663, 0.5408], ["Ga", 0.8334, 0.4995, 0.5413], ["Ga", 0.9998, 0.8333, 0.5406], ["Ga", 1.0, 0.3335, 0.541], ["N", 0.0, 0.5, 0.527], ["N", 0.1667, 0.8333, 0.527], ["N", 0.0, 0.0, 0.527], ["N", 0.1667, 0.3333, 0.527], ["N", 0.3333, 0.6667, 0.527], ["N", 0.3333, 0.1667, 0.527], ["N", 0.5, 0.5, 0.527], ["N", 0.6667, 0.8333, 0.527], ["N", 0.5, 0.0, 0.527], ["N", 0.6667, 0.3333, 0.527], ["N", 0.8333, 0.6667, 0.527], ["N", 0.8333, 0.1667, 0.527], ["Ga", 0.0, 0.5, 0.4854], ["Ga", 0.1667, 0.8333, 0.4854], ["Ga", 0.0, 0.0, 0.4854], ["Ga", 0.1667, 0.3333, 0.4854], ["Ga", 0.3333, 0.6667, 0.4854], ["Ga", 0.3333, 0.1667, 0.4854], ["Ga", 0.5, 0.5, 0.4854], ["Ga", 0.6667, 0.8333, 0.4854], ["Ga", 0.5, 0.0, 0.4854], ["Ga", 0.6667, 0.3333, 0.4854], ["Ga", 0.8333, 0.6667, 0.4854], ["Ga", 0.8333, 0.1667, 0.4854], ["N", 0.1667, 0.6667, 0.4719], ["N", 0.3333, 1.0, 0.4719], ["N", 0.1667, 0.1667, 0.4719], ["N", 0.3333, 0.5, 0.4719], ["N", 0.5, 0.8333, 0.4719], ["N", 0.5, 0.3333, 0.4719], ["N", 0.6667, 0.6667, 0.4719], ["N", 0.8333, 1.0, 0.4719], ["N", 0.6667, 0.1667, 0.4719], ["N", 0.8333, 0.5, 0.4719], ["N", 0.0, 0.8333, 0.4719], ["N", 1.0, 0.3333, 0.4719], ["Ga", 0.1667, 0.6667, 0.4303], ["Ga", 0.3333, 1.0, 0.4303], ["Ga", 0.1667, 0.1667, 0.4303], ["Ga", 0.3333, 0.5, 0.4303], ["Ga", 0.5, 0.8333, 0.4303], ["Ga", 0.5, 0.3333, 0.4303], ["Ga", 0.6667, 0.6667, 0.4303], ["Ga", 0.8333, 1.0, 0.4303], ["Ga", 0.6667, 0.1667, 0.4303], ["Ga", 0.8333, 0.5, 0.4303], ["Ga", 0.0, 0.8333, 0.4303], ["Ga", 1.0, 0.3333, 0.4303], ["N", 0.0, 0.5, 0.4167], ["N", 0.1667, 0.8333, 0.4167], ["N", 0.0, 0.0, 0.4167], ["N", 0.1667, 0.3333, 0.4167], ["N", 0.3333, 0.6667, 0.4167], ["N", 0.3333, 0.1667, 0.4167], ["N", 0.5, 0.5, 0.4167], ["N", 0.6667, 0.8333, 0.4167], ["N", 0.5, 0.0, 0.4167], ["N", 0.6667, 0.3333, 0.4167], ["N", 0.8333, 0.6667, 0.4167], ["N", 0.8333, 0.1667, 0.4167], ["Ga", 0.0, 0.5, 0.3752], ["Ga", 0.1667, 0.8333, 0.3752], ["Ga", 0.0, 0.0, 0.3752], ["Ga", 0.1667, 0.3333, 0.3752], ["Ga", 0.3333, 0.6667, 0.3752], ["Ga", 0.3333, 0.1667, 0.3752], ["Ga", 0.5, 0.5, 0.3752], ["Ga", 0.6667, 0.8333, 0.3752], ["Ga", 0.5, 0.0, 0.3752], ["Ga", 0.6667, 0.3333, 0.3752], ["Ga", 0.8333, 0.6667, 0.3752], ["Ga", 0.8333, 0.1667, 0.3752], ["N", 0.1667, 0.6667, 0.3616], ["N", 0.3333, 1.0, 0.3616], ["N", 0.1667, 0.1667, 0.3616], ["N", 0.3333, 0.5, 0.3616], ["N", 0.5, 0.8333, 0.3616], ["N", 0.5, 0.3333, 0.3616], ["N", 0.6667, 0.6667, 0.3616], ["N", 0.8333, 1.0, 0.3616], ["N", 0.6667, 0.1667, 0.3616], ["N", 0.8333, 0.5, 0.3616], ["N", 0.0, 0.8333, 0.3616], ["N", 1.0, 0.3333, 0.3616], ["H", 0.3333, 1.0, 0.3399], ["H", 0.1667, 0.1667, 0.3399], ["H", 0.3333, 0.5, 0.3399], ["H", 0.5, 0.8333, 0.3399], ["H", 0.6667, 0.6667, 0.3399], ["H", 0.6667, 0.1667, 0.3399], ["H", 0.8333, 0.5, 0.3399], ["H", 0.0, 0.8333, 0.3399], ["H", 1.0, 0.3333, 0.3399], ["Ga", 0.0034, 0.5027, 0.9996], ["Ga", 0.1681, 0.8363, 0.9991], ["Ga", 0.9961, 0.0002, 0.0007], ["Ga", 0.1688, 0.3324, 0.9993], ["Ga", 0.3358, 0.6677, 0.0078], ["Ga", 0.3299, 0.1632, 0.9995], ["Ga", 0.504, 0.4957, 0.9989], ["Ga", 0.6699, 0.8364, 0.999], ["Ga", 0.4987, 0.0, 0.0], ["Ga", 0.6682, 0.3304, 0.9996], ["Ga", 0.8332, 0.6646, 0.0002], ["Ga", 0.8335, 0.1676, 0.9994], ["N", 0.169, 0.6697, 0.0139], ["N", 0.3333, 0.999, 0.0139], ["N", 0.1651, 0.1666, 0.0141], ["N", 0.337, 0.4996, 0.0131], ["N", 0.5033, 0.834, 0.0141], ["N", 0.4995, 0.3296, 0.0132], ["N", 0.6658, 0.6673, 0.0131], ["N", 0.8307, 0.0014, 0.0141], ["N", 0.6669, 0.164, 0.0138], ["N", 0.8363, 0.4998, 0.0139], ["N", 0.0005, 0.8337, 0.0135], ["N", 0.0019, 0.3344, 0.013], ["Ga", 0.1647, 0.6672, 0.0558], ["Ga", 0.3332, 0.0002, 0.0549], ["Ga", 0.1665, 0.1664, 0.055], ["Ga", 0.3339, 0.4976, 0.0556], ["Ga", 0.5029, 0.8358, 0.0559], ["Ga", 0.5, 0.3323, 0.0546], ["Ga", 0.6667, 0.6669, 0.0546], ["Ga", 0.8331, 0.0006, 0.0551], ["Ga", 0.6672, 0.1668, 0.0549], ["Ga", 0.8334, 0.4998, 0.0549], ["Ga", 0.9999, 0.8334, 0.0548], ["Ga", 0.9999, 0.3331, 0.0545], ["N", 0.0, 0.5, 0.0687], ["N", 0.1667, 0.8333, 0.0687], ["N", 0.0, 0.0, 0.0687], ["N", 0.1667, 0.3333, 0.0687], ["N", 0.3333, 0.6667, 0.0687], ["N", 0.3333, 0.1667, 0.0687], ["N", 0.5, 0.5, 0.0687], ["N", 0.6667, 0.8333, 0.0687], ["N", 0.5, 0.0, 0.0687], ["N", 0.6667, 0.3333, 0.0687], ["N", 0.8333, 0.6667, 0.0687], ["N", 0.8333, 0.1667, 0.0687], ["Ga", 0.0, 0.5, 0.1103], ["Ga", 0.1667, 0.8333, 0.1103], ["Ga", 0.0, 0.0, 0.1103], ["Ga", 0.1667, 0.3333, 0.1103], ["Ga", 0.3333, 0.6667, 0.1103], ["Ga", 0.3333, 0.1667, 0.1103], ["Ga", 0.5, 0.5, 0.1103], ["Ga", 0.6667, 0.8333, 0.1103], ["Ga", 0.5, 0.0, 0.1103], ["Ga", 0.6667, 0.3333, 0.1103], ["Ga", 0.8333, 0.6667, 0.1103], ["Ga", 0.8333, 0.1667, 0.1103], ["N", 0.1667, 0.6667, 0.1239], ["N", 0.3333, 1.0, 0.1239], ["N", 0.1667, 0.1667, 0.1239], ["N", 0.3333, 0.5, 0.1239], ["N", 0.5, 0.8333, 0.1239], ["N", 0.5, 0.3333, 0.1239], ["N", 0.6667, 0.6667, 0.1239], ["N", 0.8333, 1.0, 0.1239], ["N", 0.6667, 0.1667, 0.1239], ["N", 0.8333, 0.5, 0.1239], ["N", 0.0, 0.8333, 0.1239], ["N", 1.0, 0.3333, 0.1239], ["Ga", 0.1667, 0.6667, 0.1654], ["Ga", 0.3333, 1.0, 0.1654], ["Ga", 0.1667, 0.1667, 0.1654], ["Ga", 0.3333, 0.5, 0.1654], ["Ga", 0.5, 0.8333, 0.1654], ["Ga", 0.5, 0.3333, 0.1654], ["Ga", 0.6667, 0.6667, 0.1654], ["Ga", 0.8333, 1.0, 0.1654], ["Ga", 0.6667, 0.1667, 0.1654], ["Ga", 0.8333, 0.5, 0.1654], ["Ga", 0.0, 0.8333, 0.1654], ["Ga", 1.0, 0.3333, 0.1654], ["N", 0.0, 0.5, 0.179], ["N", 0.1667, 0.8333, 0.179], ["N", 0.0, 0.0, 0.179], ["N", 0.1667, 0.3333, 0.179], ["N", 0.3333, 0.6667, 0.179], ["N", 0.3333, 0.1667, 0.179], ["N", 0.5, 0.5, 0.179], ["N", 0.6667, 0.8333, 0.179], ["N", 0.5, 0.0, 0.179], ["N", 0.6667, 0.3333, 0.179], ["N", 0.8333, 0.6667, 0.179], ["N", 0.8333, 0.1667, 0.179], ["Ga", 0.0, 0.5, 0.2206], ["Ga", 0.1667, 0.8333, 0.2206], ["Ga", 0.0, 0.0, 0.2206], ["Ga", 0.1667, 0.3333, 0.2206], ["Ga", 0.3333, 0.6667, 0.2206], ["Ga", 0.3333, 0.1667, 0.2206], ["Ga", 0.5, 0.5, 0.2206], ["Ga", 0.6667, 0.8333, 0.2206], ["Ga", 0.5, 0.0, 0.2206], ["Ga", 0.6667, 0.3333, 0.2206], ["Ga", 0.8333, 0.6667, 0.2206], ["Ga", 0.8333, 0.1667, 0.2206], ["N", 0.1667, 0.6667, 0.2342], ["N", 0.3333, 1.0, 0.2342], ["N", 0.1667, 0.1667, 0.2342], ["N", 0.3333, 0.5, 0.2342], ["N", 0.5, 0.8333, 0.2342], ["N", 0.5, 0.3333, 0.2342], ["N", 0.6667, 0.6667, 0.2342], ["N", 0.8333, 1.0, 0.2342], ["N", 0.6667, 0.1667, 0.2342], ["N", 0.8333, 0.5, 0.2342], ["N", 0.0, 0.8333, 0.2342], ["N", 1.0, 0.3333, 0.2342], ["H", 0.3333, 1.0, 0.2558], ["H", 0.1667, 0.1667, 0.2558], ["H", 0.3333, 0.5, 0.2558], ["H", 0.5, 0.8333, 0.2558], ["H", 0.6667, 0.6667, 0.2558], ["H", 0.6667, 0.1667, 0.2558], ["H", 0.8333, 0.5, 0.2558], ["H", 0.0, 0.8333, 0.2558], ["H", 1.0, 0.3333, 0.2558], ["Mg", 0.1752, 0.4943, 0.9397], ["Mg", 0.4806, 0.6682, 0.6517], ["O", 0.5644, 0.3613, 0.902], ["Mg", 0.7573, 0.8604, 0.7693], ["O", 0.3282, 0.1521, 0.748], ["O", 0.0194, 0.8785, 0.69], ["La", 0.6809, 0.3739, 0.7341], ["Mg", 0.3145, 0.8353, 0.6548], ["O", 0.6393, 0.1153, 0.6816], ["O", 0.3659, 0.647, 0.9283], ["O", 0.2047, 0.8722, 0.8403], ["O", 0.7338, 0.7153, 0.7954], ["O", 0.0107, 0.5022, 0.6365], ["Mg", 0.3549, 0.9895, 0.7622], ["Mg", 0.9934, 0.6744, 0.9394], ["Mg", 0.5367, 0.6616, 0.9429], ["Mg", 0.4959, 0.1456, 0.6589], ["Mg", 0.6802, 0.479, 0.9409], ["O", 0.0291, 0.52, 0.9606], ["O", 0.6177, 0.8596, 0.8512], ["O", 0.3294, 0.3629, 0.8062], ["La", 0.3391, 0.8703, 0.9255], ["Mg", 0.1238, 0.7041, 0.7649], ["O", 0.8535, 0.4929, 0.6895], ["O", 0.8492, 0.502, 0.9173], ["O", 0.1989, 0.2023, 0.6866], ["O", 0.5713, 0.8229, 0.6822], ["O", 0.5189, 0.0807, 0.7883], ["O", 0.6703, 0.8441, 0.9589], ["Mg", 0.3784, 0.3355, 0.8483], ["O", 0.3239, 0.6768, 0.6353], ["O", 0.5703, 0.5562, 0.846], ["Mg", 0.0289, 0.0745, 0.7116], ["O", 0.0251, 0.3539, 0.9135], ["La", 0.4416, 0.8485, 0.8166], ["O", 0.9119, 0.1792, 0.8584], ["La", 0.8485, 0.3032, 0.6661], ["O", 0.6137, 0.4217, 0.7821], ["O", 0.5266, 0.3048, 0.6946], ["O", 0.2973, 0.1396, 0.9616], ["Mg", 0.636, 0.9802, 0.6509], ["O", 0.1147, 0.2271, 0.7443], ["Mg", 0.0218, 0.1681, 0.6541], ["O", 0.0635, 0.3927, 0.6975], ["Mg", 0.2767, 0.0699, 0.8272], ["O", 0.6101, 0.0512, 0.9013], ["O", 0.3015, 0.4009, 0.88], ["Mg", 0.8021, 0.5974, 0.7825], ["Mg", 0.4065, 0.671, 0.7603], ["O", 0.8381, 0.1737, 0.9591], ["Mg", 0.9658, 0.4586, 0.79], ["O", 0.1626, 0.8683, 0.7434], ["O", 0.1584, 0.838, 0.6349], ["O", 0.5111, 0.4885, 0.9596], ["Mg", 0.6639, 0.0225, 0.9426], ["O", 0.3281, 0.7952, 0.7721], ["Mg", 0.5093, 0.1726, 0.8864], ["La", 0.45, 0.6382, 0.8792], ["Mg", 0.0114, 0.1831, 0.9428], ["La", 0.026, 0.1507, 0.813], ["O", 0.3638, 0.5177, 0.6803], ["O", 0.8867, 0.0728, 0.6872], ["La", 0.351, 0.2955, 0.9259], ["O", 0.1797, 0.342, 0.9604], ["O", 0.1749, 0.1522, 0.8495], ["Mg", 0.8253, 0.8151, 0.9409], ["Mg", 0.3418, 0.1658, 0.706], ["O", 0.7855, 0.3101, 0.8078], ["Mg", 0.5365, 0.5364, 0.8018], ["La", 0.6834, 0.9983, 0.7164], ["Mg", 0.1756, 0.856, 0.7033], ["O", 0.0212, 0.0129, 0.6346], ["O", 0.59, 0.7951, 0.7433], ["La", 0.6563, 0.4866, 0.6634], ["O", 0.6467, 0.823, 0.6309], ["Mg", 0.8564, 0.354, 0.9433], ["Mg", 0.1438, 0.6844, 0.8572], ["Mg", 0.8773, 0.7528, 0.721], ["Mg", 0.7244, 0.1452, 0.7832], ["Mg", 0.5236, 0.6492, 0.7103], ["Mg", 0.0935, 0.2602, 0.8832], ["Mg", 0.1845, 0.5196, 0.6598], ["O", 0.3214, 0.0536, 0.9036], ["O", 0.1451, 0.6939, 0.9003], ["O", 0.8501, 0.5941, 0.7433], ["O", 0.8321, 0.1321, 0.6339], ["Mg", 0.7253, 0.0349, 0.8714], ["O", 0.9898, 0.6467, 0.7969], ["Mg", 0.7183, 0.7711, 0.8336], ["O", 0.7041, 0.6661, 0.6971], ["O", 0.1602, 0.6918, 0.6842], ["Mg", 0.0305, 0.5466, 0.711], ["O", 0.3232, 0.0063, 0.6824], ["La", 0.095, 0.9522, 0.8801], ["O", 0.796, 0.0228, 0.7932], ["O", 0.4423, 0.6519, 0.7996], ["Mg", 0.587, 0.268, 0.8081], ["O", 0.4935, 0.9729, 0.9621], ["O", 0.8953, 0.7965, 0.8496], ["O", 0.4667, 0.2087, 0.8432], ["Mg", 0.3242, 0.3447, 0.6541], ["O", 0.1209, 0.9995, 0.7985], ["O", 0.4794, 0.987, 0.6341], ["O", 0.1601, 0.3429, 0.6363], ["O", 0.4927, 0.5052, 0.6337], ["Mg", 0.3145, 0.3208, 0.7632], ["O", 0.1611, 0.833, 0.9599], ["Mg", 0.911, 0.3416, 0.8401], ["Mg", 0.1124, 0.0054, 0.758], ["O", 0.8247, 0.6577, 0.9617], ["Mg", 0.9968, 0.4975, 0.8964], ["O", 0.9736, 0.9986, 0.9621], ["O", 0.2932, 0.6507, 0.8458], ["O", 0.6871, 0.3315, 0.9617], ["O", 0.0664, 0.3852, 0.8122], ["O", 0.6648, 0.3101, 0.6362], ["Mg", 0.1264, 0.9872, 0.9441], ["La", 0.8219, 0.8492, 0.6621], ["La", 0.7553, 0.5696, 0.8782], ["Mg", 0.0245, 0.8119, 0.818], ["Mg", 0.998, 0.316, 0.7387], ["O", 0.8452, 0.6695, 0.6358], ["O", 0.3442, 0.1836, 0.6367], ["O", 0.9487, 0.5135, 0.8583], ["O", 0.6594, 0.6732, 0.9107], ["O", 0.7898, 0.2271, 0.7442], ["Mg", 0.0089, 0.6646, 0.6544], ["O", 0.9817, 0.83, 0.9184], ["O", 0.9175, 0.9264, 0.7419], ["Mg", 0.1795, 0.0111, 0.6549], ["Mg", 0.2389, 0.3865, 0.7095], ["Mg", 0.2673, 0.5035, 0.8169], ["O", 0.3797, 0.4983, 0.7401], ["O", 0.1038, 0.134, 0.9122], ["O", 0.0578, 0.5091, 0.7517]]}, "definitions": "The barrier for holes is the channel's valence edge less the insulator's, and that for electrons is the insulator's conduction edge less the channel's. By our own rule, the glass's valence edge passes over one filled level for every 20 anions, which in oxides usually puts it 0.2 to 0.7 eV under the highest, and with nitrogen can put it further. Its conduction edge passes over up to as many empty levels that are spread over fewer than ten atoms.", "run_times": ["r²SCAN and HSE06 on the channel's crystal (4 atoms): 11 s on 16 vCPUs (Intel Xeon).", "melt, quench and vibrations of the glass with PET-MAD, 6 runs (126 atoms): 1,002 to 2,464 s each on 4 vCPUs (AMD EPYC, Intel Xeon).", "r²SCAN relaxation of the glass in the DFT code, 6 runs (126 atoms): 178 to 383 s each on 16 vCPUs (AMD EPYC, Intel Xeon).", "levels of the glass in the DFT code, once with HSE06 and twice with dielectric-dependent PBE0, 6 runs (126 atoms): 284 to 640 s each on 16 vCPUs (AMD EPYC, Intel Xeon).", "melt and quench of the insulator on the channel with PET-MAD, 10 runs (303 atoms): 754 to 2,238 s each on 16 vCPUs (AMD EPYC, Intel Xeon).", "r²SCAN relaxation of the stack in the DFT code, 10 runs (393 atoms): 368 to 1,108 s each on 16 vCPUs (AMD EPYC, Intel Xeon)."]}